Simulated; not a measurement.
{"formula": "Y2CoSn3", "space_group": "Cm", "property": "plasma frequency and Fermi velocity", "method": {"name": "r²SCAN", "program": "The DFT code and BoltzTraP2 26.3.1", "known_error": "In our tests on 28 metals, its plasma frequencies missed the measured ones by 13% in the median and were mostly too high, most of all in the magnets Fe and FeSn, at 1.7 and 2.6 times the measured."}, "notes": ["BoltzTraP2 interpolated the bands from 1042 irreducible k-points. The sums over the Fermi surface are at 300 K, without spin–orbit coupling, averaged over magnetic domains. The plasma frequency is Drude's, unscreened. All electrons are taken to have one mean free path λ, which isn't calculated. Correlations that make electrons heavier are left out.", "These are the figures of the magnetic order that is given, and can change much with that order.", "The remaining notes are on the crystal's structure and ground state.", "r²SCAN puts the magnetic metals Cr, Fe and Co too low in energy beside many of their compounds, so one that has been made can seem unstable, most of all where that element is among its competing phases.", "r²SCAN can give a metal moments that are too large, or that the real one lacks, and can choose the wrong order."], "caution": "The crystal's structure or ground state is in some doubt; see the notes after the results.", "structure": {"cell": {"a": 10.975, "b": 4.546, "c": 7.25, "beta": 129.41}, "sites": [["Y", "2a", 0, 0, 0], ["Y", "2a", 0.1272, 0, 0.6022], ["Co", "2a", 0.3751, 0, 0.558], ["Sn", "2a", 0.3899, 0, 0.2083], ["Sn", "2a", 0.661, 0, 0.9183], ["Sn", "2a", 0.7509, 0, 0.4259]], "relaxed_in": "r²SCAN", "starting_structure": "a calculated one from the Alexandria database"}, "values": {"plasma_frequency_eV": 1.97, "rms_fermi_velocity_1e5_m_per_s": 2.61, "resistivity_times_mean_free_path_1e-16_ohm_m2": 35.8, "lowest_plasma_frequency_eV": 1.76, "highest_plasma_frequency_eV": 2.33, "resistivity_times_mean_free_path_along_best_axis_1e-16_ohm_m2": 26.9, "resistivity_times_mean_free_path_along_worst_axis_1e-16_ohm_m2": 45.4}, "ground_state": {"method": "r²SCAN", "program": "dft", "energy_above_hull_meV_per_atom": 120, "magnetic_order": "antiferromagnetic"}, "notes_on_the_results": {"notes": ["The plasma frequency is 2.33 eV at 3° from the normal to the bc plane, 1.77 at 3° from c and 1.76 along b, with a root mean square of 1.97. On their own k-mesh, these sums have 0.51 states per eV and atom at the Fermi level.", "The resistivity times λ is 26.9 × 10⁻¹⁶ Ω m² at 2° from the normal to the bc plane, 40.6 along b and 45.4 at 2° from c, with a harmonic mean of 35.8.", "The remaining notes are on the crystal's structure and ground state.", "In its magnetic order, a distortion strains the crystal by up to 0.3%, which is averaged out in the structure that is given."]}, "run_times": {"this_property": ["r²SCAN single point with band energies, 6 runs (12 atoms, 360 k-points, spin-polarised): from 99 s (bands at 141 k-points) to 2.6 min (bands at 521 k-points) on 16 vCPUs (AMD EPYC), summing to 13 min.", "BoltzTraP2, band interpolation and Boltzmann transport, 3 runs (12 atoms, 12 bands): from 4 s (141 irreducible k-points) to 6 s (1,042 irreducible k-points) on 4 vCPUs (AMD EPYC), summing to 14 s.", "Together these used 3.5 vCPU-hours."]}}